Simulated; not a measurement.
{"formula": "TiV3Mo3", "space_group": "P-1", "property": "magnetic ground state among collinear orders", "method": {"name": "r²SCAN", "program": "dft", "known_error": "On metals of V to Ni other than oxides and halides in our tests, it told rightly whether a magnet has a net moment or is an antiferromagnet in 82 of 96, made strong magnets' net moments 14% too large on average, and gave moments to 13 of 22 that have no magnetic order. Its competing phases and elements may have used any of our builds. Put on one zero, their energies agreed within 0.13 meV per atom in nine of ten, but about one magnetic run in fifty ended in another state."}, "notes": ["The moments are spins alone, and a site's is that within a sphere whose radius is about 0.4 of its atom's shortest bond.", "A label such as V1 counts that element's sites, in the structure's order.", "Plain r²SCAN's moments in the antiferromagnetic metals that we tested were about right where the measured ones are large, but 1 to 2 μB too high where those are about 2 μB or less. Plain r²SCAN also gives moments, small or large, to many metals that have no magnetic order."], "caution": "Some of these results are doubtful; see the notes after them.", "values": {"magnetic_order": "antiferromagnetic", "kind_of_order_is_decided_in_this_method": true, "net_moment_μB_per_formula_unit": 0.0, "site_moments_μB": {"Ti": [0.03, -0.03], "V1": [0.26, -0.26], "V2": [0.94, -0.94], "V3": [0.11, -0.11], "Mo1": [0.08, -0.08]}, "list_of_orders": [{"order": "the ground state's order (spins opposed in half of the V1–V2 pairs at 2.59 Å, all of the V1–V1 pairs at 2.71 Å, all of the V2–V2 pairs at 2.90 Å, none at 4.28 Å and none of the V1–V2 pairs at 4.51 Å)", "energy_meV_per_magnetic_atom": -2.2}, {"order": "parallel spins", "energy_meV_per_magnetic_atom": 0}, {"order": "spins opposed in half of the V1–V2 pairs at 2.59 Å, none of the V1–V1 pairs at 2.71 Å, all of the V2–V2 pairs at 2.90 Å, none at 4.28 Å and none of the V1–V2 pairs at 4.51 Å", "energy_meV_per_magnetic_atom": 0.2}]}, "structure": {"cell": {"a": 5.313, "b": 6.725, "c": 6.778, "alpha": 118.28, "beta": 97.88, "gamma": 97.42}, "sites": [["Ti", "2i", 0.1811, 0.1439, 0.4331], ["V", "2i", 0.0333, 0.4377, 0.2845], ["V", "2i", 0.1078, 0.3, 0.8704], ["V", "2i", 0.3927, 0.7158, 0.1476], ["Mo", "2i", 0.2446, -0.0005, 0.9951], ["Mo", "2i", 0.3181, 0.8547, 0.5725], ["Mo", "2i", 0.4667, 0.5755, 0.7195]], "relaxed_in": "r²SCAN", "starting_structure": "a calculated one from the Alexandria database"}, "ground_state": {"method": "r²SCAN", "program": "dft", "energy_above_hull_meV_per_atom": 40}, "notes_on_the_results": {"notes": ["By their coarse meshes of k-points, the list's energies can be several meV off.", "Spins are opposed in all of the V2–V2 pairs at 2.92 Å. The spins form alternating (−1 1 2) layers, 2.2 Å apart.", "This is the lowest state found from 18 collinear starts. The list's distances and energies, per magnetic atom, are from rougher runs with fewer k-points, on the structure relaxed from parallel spins. With the two compared states relaxed and with the full k-points, this state lies 6.7 meV per magnetic atom below parallel spins. The list leaves out further states, from +0.6 up. The atoms that count as magnetic here are 1/3 of the V."]}}